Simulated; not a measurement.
{"formula": "AgBS2", "space_group": "R3c", "property": "point defect", "of": {"defect": "interstitial H"}, "method": {"name": "HSE06 supercell at one k-point, with the atoms held where r²SCAN left them after a search in PBEsol, and corrected for its size", "program": "VASP 6.6.1, with our DFT code for the band gap and the permittivities, and pydefect 0.10.1 for the correction", "known_error": "Hydrogen's levels were 0.09 eV from measured ones on average in eight semiconductors, though in wide gaps it came out deep where a shallow state is also seen."}, "notes": ["Charges from +1 to −1 were calculated, in a supercell of 48 atoms whose images lie 10.2 Å apart. There, at one mean-value k-point, away from Γ, VASP relaxed twelve defect structures with PBEsol, and then, with r²SCAN, the best at each charge that the defect held. A relaxation stops, often at its first step in the second functional, once it is predicted to gain under 4 meV more in the first or 8 meV in the second, and that gain is counted. One that runs out of steps may have up to 50 meV left. The size correction (after Kumagai and Oba) uses a static permittivity of 5.0 to 7.4 by axis.", "Only its likeliest places were calculated, so a lower one may have been missed. Only the nearest neighbours are listed, so longer bonds may be left out.", "The remaining notes are on the crystal's structure and ground state.", "r²SCAN puts Cu's and Ag's filled d levels too high, so such a compound's gap is typically 0.6 to 1.1 eV too narrow, and can close."], "caution": "Some of these results are doubtful; see the notes after them.", "structure": {"cell": {"a": 15.517, "c": 7.322}, "sites": [["Ag", "18b", 0.0131, 0.4686, 0], ["B", "18b", 0.021, 0.1208, 0.6265], ["S", "18b", 0.0429, 0.2461, 0.6417], ["S", "18b", 0.131, 0.0229, 0.1217]], "relaxed_in": "r²SCAN", "starting_structure": "a guess, made by putting other elements into another crystal's structure, and relaxing or resizing it with learned potentials"}, "values": {"host_band_gap_eV": 3.04, "stable_charges": [1, -1], "transition_levels": [{"charges": "+1/-1", "above_valence_band_eV": 1.21, "below_conduction_band_eV": 1.83}]}, "ground_state": {"method": "r²SCAN", "program": "our DFT code", "energy_above_hull_meV_per_atom": 0, "magnetic_order": "none"}, "notes_on_the_results": {"notes": ["VASP then ran HSE06 on three of the defect's structures and on the perfect cell, with the atoms held. Those are the states that were stable in r²SCAN or might become so, and the hybrid hasn't tested any other charge. The valence-band top is the perfect cell's highest level, moved by r²SCAN's step from its k-point to the true top, and the gap of 3.0 eV is HSE06's by our DFT code.", "As the Fermi level rises through the gap, the defect's charge goes from +1 to −1. (+1/−1) lies 1.21 eV above the valence-band top and 1.83 eV below the conduction-band bottom. It takes more than one electron at once (negative U), and there the charge 0 lies 0.70 eV higher.", "Counting from the valence-band top, the study from r²SCAN's energies, in the same gap, has (+1/−1) at 1.18 eV.", "At a charge of +1, it has 1 S at 1.37 Å, and one Ag atom has moved 0.9 Å away from it. At a charge of −1, it has 1 B at 1.20 Å.", "At a charge of −1 at least one starting structure didn't settle, or rearranged the whole cell, and is left out.", "HSE06 often makes so wide a gap too narrow, by a few tenths of an eV or, in the widest, by over 2 eV, so levels may lie further from one edge or both than is given, and one just inside the true gap may be missed.", "The remaining notes are on the crystal's structure and ground state.", "Only estimates put some other structures of this formula higher, so one may still be lower. They rest partly on stored DFT results in our DFT code's r²SCAN+rVV10, shifted by a fit to the scale of our DFT code's r²SCAN, and partly on a structure that a learned potential relaxed, and DFT didn't."]}, "run_times": {"this_property": ["Our DFT code, r²SCAN single point (24 atoms, 28 k-points): 29 s on 4 vCPUs (Intel Xeon).", "Our DFT code, HSE06 single point with band energies (24 atoms, 28 k-points, bands at 2 k-points): 3.8 min on 16 vCPUs (AMD EPYC).", "Our DFT code, r²SCAN single point with band energies (24 atoms, 54 k-points, bands at 4 k-points): 52 s on 4 vCPUs (Intel Xeon).", "Our DFT code, r²SCAN DFPT Γ-point phonons, permittivity and Born charges with their ground state (24 atoms, 32 k-points, further k-points of its own for the field's response): 95 s on 16 vCPUs (AMD EPYC).", "pydefect, finite-size charge corrections, 23 runs: 2 to 3 s each on 4 vCPUs, summing to 52 s.", "Its runs, timed or not, include those on the perfect crystal, and the semilocal search for the defect's structures."]}}